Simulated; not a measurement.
{"formula": "Na3GaS3", "space_group": "P2_1/c", "property": "surface energy and band edges", "of": {"face": "(1 0 -2)", "termination": "Na, with Na at 0.97 Å beneath it as cut"}, "method": {"name": "r²SCAN on a slab, with HSE06 for the band edges that are marked so", "program": "dft", "known_error": "In our tests on ten faces, ionisation energies were on average 0.4 eV off in HSE06 and 0.8 in r²SCAN, and up to 1.1 and 1.7 too low (MgO), and seven faces' affinities 0.3 and 0.4 eV off on average, and up to 0.9 and 1.2; the surface energy is untested."}, "notes": ["The cut isn't flat, but goes round some atoms.", "The cut breaks 23.8 Na–S (2.91 to 3.29 Å) bonds per nm², for the two new faces together.", "The slab is bare and stoichiometric. A learned potential (PET-OMat) chose its cut and starting positions, from which r²SCAN relaxed it, with its middle held. A reconstruction may have been missed.", "The remaining notes are on the crystal's structure and ground state.", "The gap in r²SCAN is typically 20 to 30% too narrow, by our tests."], "caution": "Some of these results are doubtful; see the notes after them.", "values": {"surface_energy_J_per_m2": 0.32, "ionisation_energy_eV": 4.77, "electron_affinity_eV": 1.27, "ionisation_energy_hse06_eV": 5.22, "electron_affinity_hse06_eV": 1.24, "gap_at_face_eV": 3.5, "tensile_surface_stress_averaged_over_directions_N_per_m": 0.1, "outer_atoms_move_out_from_slab_middle_A": {"Na": -0.92}}, "structure": {"cell": {"a": 7.17, "b": 6.903, "c": 14.47, "beta": 118.94}, "sites": [["Na", "4e", 0.0672, 0.0365, 0.29], ["Na", "4e", 0.2722, 0.5044, 0.6104], ["Na", "4e", 0.3076, 0.0043, 0.6012], ["Ga", "4e", 0.332, 0.6416, 0.4168], ["S", "4e", 0.0491, 0.7447, 0.9258], ["S", "4e", 0.3431, 0.7417, 0.2725], ["S", "4e", 0.3538, 0.1969, 0.9302]], "relaxed_in": "r²SCAN", "starting_structure": "a calculated one from the Materials Project", "slab": {"atoms": 84, "thickness_A": 18.6, "surface_cell": {"a": 6.9, "b": 14.64, "gamma": 90.0}}}, "ground_state": {"method": "r²SCAN", "program": "dft", "energy_above_hull_meV_per_atom": 0, "magnetic_order": "none"}, "notes_on_the_results": {"notes": ["Relaxing moves Na atoms by up to 1.7 Å, so the values are of a face that has rearranged, and may no longer end as it was cut.", "Another cut of this face gives 0.38 J/m²."]}, "run_times": {"this_property": ["The learned potential PET-OMat, first guess at the structure, which DFT may not use (28 atoms): 14 s on 4 vCPUs (Intel Xeon).", "The learned potential PET-OMat, screening and relaxations of candidate slabs, 3 runs (at most 128 atoms): from 68 s (1 face) to 12 min (13 faces) on 16 vCPUs (AMD EPYC), summing to 15 min.", "r²SCAN relaxation in a fixed cell, 3 runs (cell with vacuum): from 65 s (28 atoms, 9 k-points, 5 steps) to 2.3 min (56 atoms, 6 k-points, 6 steps) on 4 vCPUs (Intel Xeon), summing to 5.0 min.", "r²SCAN relaxation in a fixed cell, 5 runs (cell with vacuum): from 28 s (56 atoms, 9 k-points, 4 steps) to 59 s (84 atoms, 6 k-points, 4 steps) on 16 vCPUs (AMD EPYC), summing to 3.5 min.", "r²SCAN single point, 10 runs: from 24 s (28 atoms, 4 k-points, cell with vacuum) to 6.1 min (56 atoms, 6 k-points, cell with vacuum) on 4 vCPUs, summing to 12 min.", "r²SCAN single point, 5 runs (cell with vacuum): from 17 s (56 atoms, 6 k-points) to 41 s (84 atoms, 6 k-points) on 16 vCPUs (AMD EPYC), summing to 2.3 min.", "r²SCAN single point with band energies, 4 runs (cell with vacuum): from 65 s to 1.9 min (both of those: 84 atoms, 6 k-points, bands at 14 k-points) on 16 vCPUs (AMD EPYC), summing to 6.2 min.", "r²SCAN single point with band energies, 2 runs (28 atoms, bands at 1 k-point): 14 s (8 k-points) and 15 s (12 k-points) on 4 vCPUs (AMD EPYC).", "HSE06 single point with band energies (28 atoms, 8 k-points, bands at 2 k-points): 27 s on 16 vCPUs (AMD EPYC).", "HSE06 single point, 4 runs (cell with vacuum): from 29 s (28 atoms, 4 k-points) to 52 s (56 atoms, 2 k-points) on 16 vCPUs (AMD EPYC), summing to 2.9 min.", "Together these used 9.2 vCPU-hours.", "These runs were for 4 cuts of its faces together."]}}